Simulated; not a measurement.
{"material": "amorphous Sc₀.₈Y₀.₂O₁.₅ on Si", "family": "amorphous insulators on silicon, germanium and other cubic channels", "design": {"channel": "Si", "host": "Sc", "guest": "Y", "share": 0.2, "nitrogen": 0}, "what": "one periodic stack of amorphous Sc₀.₈Y₀.₂O₁.₅ and Si(001), with two interfaces", "formula": "Sc37Y9O85Si88", "method": "A stack is periodic, with two abrupt interfaces on Si(001), and has no native oxide, interlayer, hydrogen or fixed charge. The insulator has just enough extra anions to take the electrons of the faces' cut bonds. The insulator was melted and quenched between the faces by the learned potential PET-MAD, with every mass set to 25 u, under restraints that keep the channel whole, its back bonds free of anions, the anions apart and the film unpolarised. Then r²SCAN relaxed it for up to about eight steps at one k-point, with the channel's inner planes held, and lined up the two sides by the potentials at their atoms. The insulator's edges are medians over 6 cells of the glass alone, which PET-MAD quenched and r²SCAN relaxed. They are from PBE0 with 1/ε∞ of exact exchange, in one snapshot of PET-MAD's zero-point and 300 K vibrations. The channel's edges are HSE06's at r²SCAN's lattice, with the valence edge raised as spin–orbit coupling raises r²SCAN's. The code is our DFT code, but for the channel's lattice and spin–orbit shift and the glass's ε∞, which are VASP's.", "check_against_measurements": {"summary": "This method failed its check, against internal photoemission from one group on 12 channels and photoemission from seven groups on silicon. Between channels, a change in the insulator's conduction edge over the channel's valence edge was 0.68 eV off (root mean square), where 0.5 was allowed and predicting no change gives 0.70. A change of insulator was 0.69 eV off for electrons, against 0.64, and 0.87 for holes, against 0.92. Without silica, both were about twice as far off as predicting no change. Against internal photoemission, the conduction edges of insulators other than silica lay 0.5 eV too low on silicon, on average, and 0.5 eV too high on germanium. Barriers for holes were 0.7 eV too high on average, and Al₂O₃'s and HfO₂'s on silicon 0.9 to 2.3 eV too high. Nine of the alloy channels weren't compared, SiGe among them. The channel's gap, which the barrier for electrons subtracts, is unchecked, as are the density, the permittivity and the bonds.", "properties": {}}, "caveats": ["The potential feels no long-range field, and it sets where the ions near the interface end up, and so the interface's dipole. Melting eight pairs again in r²SCAN moved their mean barriers by up to 0.7 eV, and the standard errors leave that out.", "A stack has a gap if r²SCAN gives it over 0.3 eV at its one k-point. The others are averaged in, and the mean is unsound if they are the majority.", "By our own rule, a cell is partly crystallised if its cations' strongest Bragg peak is over half a perfect crystal's. Glassy ones have 0.15 to 0.4 of it, and some lie between.", "The hybrid's gaps of these glasses can miss those of real films by about 2 eV either way. Silica's is 9.9 eV against a measured 8.9 (Afanas'ev and Stesmans, 2000)."], "against_photoemission": "This very pair wasn't compared. In the check's Sc₂O₃ on Si, the insulator's conduction edge over the channel's valence edge is 0.33 eV below one group's measured value, and the barrier for holes is 0.51 eV above what follows from that group's gap of the insulator. This design may miss by another amount.", "this_stack": {"electron_barrier_ev": 1.324, "hole_barrier_ev": 3.513, "r2scan_gap_at_one_k_point_ev": 0.903}, "mean_of_all_stacks": {"electron_barrier_ev": 1.715, "hole_barrier_ev": 3.122, "percent_with_a_gap": 100.0}, "partly_crystallised": false, "strongest_bragg_peak_of_the_cations": 0.375, "mean_atom_of_the_channel_faces": {"bonds_to_insulator_anions": 2.062, "bonds_to_insulator_cations": 0.0, "bonds_along_the_face": 0.0, "share_with_under_four_bonds": 0.0}, "largest_force_left_ev_angstrom": 0.091, "quench_ps": 13.8, "structure_from_learned_potential": {"lattice_angstrom": [[10.88, 0.0, 0.0], [0.0, 10.88, 0.0], [0.0, 0.0, 30.96]], "sites_fractional": [["Si", 0.0257, 0.039, 0.4412], ["Si", 0.2415, 0.2341, 0.4361], ["Si", 0.9941, 0.467, 0.4416], ["Si", 0.2656, 0.7882, 0.4627], ["Si", 0.4854, 0.9844, 0.448], ["Si", 0.7758, 0.2793, 0.4338], ["Si", 0.5236, 0.538, 0.4378], ["Si", 0.7362, 0.7353, 0.4422], ["Si", 0.1312, 0.3742, 0.3927], ["Si", 0.3839, 0.1198, 0.3972], ["Si", 0.131, 0.8726, 0.4031], ["Si", 0.3703, 0.6404, 0.3969], ["Si", 0.628, 0.3887, 0.3947], ["Si", 0.8816, 0.1307, 0.3932], ["Si", 0.627, 0.879, 0.3996], ["Si", 0.8793, 0.62, 0.4004], ["Si", 0.0038, 0.2531, 0.3492], ["Si", 0.2502, 0.9966, 0.3538], ["Si", 0.0034, 0.7511, 0.3557], ["Si", 0.2567, 0.5063, 0.3519], ["Si", 0.5032, 0.2523, 0.3529], ["Si", 0.7505, 0.0009, 0.353], ["Si", 0.5018, 0.7549, 0.3527], ["Si", 0.7564, 0.5065, 0.3511], ["Si", 0.125, 0.125, 0.3075], ["Si", 0.375, 0.375, 0.3075], ["Si", 0.125, 0.625, 0.3075], ["Si", 0.375, 0.875, 0.3075], ["Si", 0.625, 0.125, 0.3075], ["Si", 0.875, 0.375, 0.3075], ["Si", 0.625, 0.625, 0.3075], ["Si", 0.875, 0.875, 0.3075], ["Si", 0.0, 0.0, 0.2636], ["Si", 0.25, 0.25, 0.2636], ["Si", 0.0, 0.5, 0.2636], ["Si", 0.25, 0.75, 0.2636], ["Si", 0.5, 0.0, 0.2636], ["Si", 0.75, 0.25, 0.2636], ["Si", 0.5, 0.5, 0.2636], ["Si", 0.75, 0.75, 0.2636], ["Si", 0.125, 0.375, 0.2196], ["Si", 0.375, 0.125, 0.2196], ["Si", 0.125, 0.875, 0.2196], ["Si", 0.375, 0.625, 0.2196], ["Si", 0.625, 0.375, 0.2196], ["Si", 0.875, 0.125, 0.2196], ["Si", 0.625, 0.875, 0.2196], ["Si", 0.875, 0.625, 0.2196], ["Si", 0.0, 0.25, 0.1757], ["Si", 0.25, 0.0, 0.1757], ["Si", 0.0, 0.75, 0.1757], ["Si", 0.25, 0.5, 0.1757], ["Si", 0.5, 0.25, 0.1757], ["Si", 0.75, 0.0, 0.1757], ["Si", 0.5, 0.75, 0.1757], ["Si", 0.75, 0.5, 0.1757], ["Si", 0.125, 0.125, 0.1318], ["Si", 0.375, 0.375, 0.1318], ["Si", 0.125, 0.625, 0.1318], ["Si", 0.375, 0.875, 0.1318], ["Si", 0.625, 0.125, 0.1318], ["Si", 0.875, 0.375, 0.1318], ["Si", 0.625, 0.625, 0.1318], ["Si", 0.875, 0.875, 0.1318], ["Si", 0.0009, 1.0, 0.0851], ["Si", 0.2509, 0.2488, 0.0858], ["Si", 0.9969, 0.5024, 0.0891], ["Si", 0.2494, 0.7511, 0.0887], ["Si", 0.4973, 0.0065, 0.0889], ["Si", 0.7512, 0.2472, 0.088], ["Si", 0.5022, 0.4974, 0.0866], ["Si", 0.7517, 0.7505, 0.0868], ["Si", 0.1176, 0.3762, 0.0459], ["Si", 0.3817, 0.128, 0.0399], ["Si", 0.1285, 0.8707, 0.0412], ["Si", 0.3761, 0.6286, 0.0457], ["Si", 0.6262, 0.366, 0.0425], ["Si", 0.8748, 0.1286, 0.0416], ["Si", 0.6274, 0.8867, 0.0473], ["Si", 0.8788, 0.6253, 0.042], ["Si", 0.9789, 0.276, 0.9979], ["Si", 0.2782, 0.9758, 0.9996], ["Si", 0.0334, 0.7172, 0.9967], ["Si", 0.2353, 0.5118, 0.0055], ["Si", 0.5337, 0.2227, 0.9927], ["Si", 0.7382, 0.0124, 0.9981], ["Si", 0.4871, 0.7782, 0.0062], ["Si", 0.7668, 0.4786, 0.0017], ["O", 0.2415, 0.0033, 0.8637], ["Sc", 0.6579, 0.6971, 0.5946], ["Sc", 0.9059, 0.8389, 0.6253], ["O", 0.1742, 0.8535, 0.4976], ["Sc", 0.1747, 0.5898, 0.5998], ["Sc", 0.831, 0.472, 0.9101], ["O", 0.7924, 0.6608, 0.6406], ["O", 0.3091, 0.6618, 0.49], ["O", 0.5144, 0.6396, 0.6472], ["Sc", 0.1045, 0.6368, 0.8986], ["Y", 0.368, 0.3971, 0.9069], ["O", 0.5152, 0.7742, 0.5586], ["O", 0.7994, 0.9421, 0.9579], ["O", 0.5209, 0.053, 0.4944], ["O", 0.4862, 0.0428, 0.8806], ["O", 0.2629, 0.5092, 0.6505], ["O", 0.4657, 0.5413, 0.8064], ["O", 0.8032, 0.8007, 0.482], ["O", 0.2987, 0.4349, 0.9685], ["Sc", 0.8894, 0.0478, 0.8304], ["Sc", 0.3763, 0.3884, 0.6106], ["O", 0.6529, 0.1585, 0.7023], ["Sc", 0.9154, 0.5194, 0.6432], ["Sc", 0.6429, 0.3806, 0.5971], ["O", 0.2399, 0.0159, 0.9507], ["O", 0.7588, 0.2907, 0.5608], ["O", 0.0479, 0.4435, 0.6064], ["O", 0.4723, 0.2857, 0.8536], ["Y", 0.1133, 0.3701, 0.8371], ["O", 0.3066, 0.5026, 0.558], ["Sc", 0.3707, 0.6572, 0.8503], ["O", 0.7845, 0.5274, 0.8076], ["O", 0.2887, 0.7937, 0.7996], ["O", 0.0797, 0.2697, 0.6882], ["Sc", 0.6024, 0.9162, 0.8405], ["O", 0.8277, 0.3371, 0.7432], ["Sc", 0.6735, 0.344, 0.7007], ["O", 0.0394, 0.2119, 0.9568], ["O", 0.0577, 0.4104, 0.7682], ["O", 0.9896, 0.0115, 0.8868], ["Sc", 0.6156, 0.6054, 0.7791], ["O", 0.7772, 0.8206, 0.5722], ["O", 0.7838, 0.3711, 0.6456], ["Y", 0.7605, 0.3268, 0.8162], ["Sc", 0.8645, 0.2008, 0.5199], ["O", 0.2792, 0.2372, 0.6209], ["O", 0.0086, 0.7499, 0.8596], ["Sc", 0.6669, 0.9928, 0.671], ["O", 0.4712, 0.5589, 0.895], ["O", 0.4708, 0.4751, 0.4837], ["O", 0.7106, 0.5462, 0.7216], ["O", 0.079, 0.4994, 0.4835], ["O", 0.6969, 0.1271, 0.8333], ["O", 0.6136, 0.8468, 0.635], ["O", 0.5112, 0.6977, 0.732], ["Sc", 0.3617, 0.9082, 0.9052], ["Sc", 0.4576, 0.6186, 0.5336], ["O", 0.7065, 0.5261, 0.9571], ["Sc", 0.397, 0.5818, 0.6931], ["O", 0.4978, 0.7977, 0.8772], ["O", 0.017, 0.5458, 0.6992], ["O", 0.7897, 0.8969, 0.8556], ["O", 0.8358, 0.0081, 0.6444], ["Sc", 0.8087, 0.1533, 0.6069], ["Sc", 0.6423, 0.1144, 0.7653], ["O", 0.8927, 0.3581, 0.4583], ["O", 0.2752, 0.263, 0.7986], ["O", 0.9985, 0.8591, 0.6909], ["Sc", 0.8947, 0.8671, 0.9098], ["Y", 0.5133, 0.266, 0.5003], ["O", 0.6581, 0.7552, 0.8088], ["O", 0.4887, 0.2984, 0.5668], ["O", 0.9792, 0.1887, 0.582], ["Sc", 0.8914, 0.5255, 0.7514], ["O", 0.334, 0.4484, 0.7332], ["Sc", 0.1447, 0.8654, 0.8337], ["O", 0.3055, 0.2987, 0.479], ["Sc", 0.4334, 0.1193, 0.6332], ["Sc", 0.6074, 0.6583, 0.9138], ["O", 0.9121, 0.7086, 0.767], ["Sc", 0.1245, 0.1118, 0.9129], ["Sc", 0.4219, 0.3729, 0.7866], ["O", 0.5904, 0.3055, 0.7688], ["O", 0.7326, 0.3367, 0.8856], ["Y", 0.973, 0.2108, 0.7479], ["O", 0.2473, 0.7644, 0.8886], ["O", 0.0119, 0.8991, 0.5765], ["O", 0.7099, 0.2268, 0.4774], ["O", 0.9507, 0.2305, 0.8205], ["O", 0.9544, 0.0405, 0.4879], ["O", 0.8777, 0.3846, 0.9802], ["O", 0.5701, 0.7352, 0.9673], ["Sc", 0.8334, 0.7096, 0.8303], ["O", 0.0189, 0.9513, 0.794], ["O", 0.0355, 0.6827, 0.63], ["Sc", 0.2557, 0.4802, 0.4942], ["O", 0.2361, 0.5225, 0.8635], ["O", 0.1376, 0.1367, 0.4531], ["O", 0.0006, 0.4808, 0.8863], ["O", 0.2887, 0.7437, 0.6933], ["O", 0.4389, 0.9848, 0.68], ["O", 0.7825, 0.0536, 0.5476], ["Sc", 0.0937, 0.2714, 0.6218], ["Sc", 0.8957, 0.883, 0.7438], ["O", 0.5991, 0.538, 0.5669], ["O", 0.783, 0.6501, 0.8903], ["Y", 0.4008, 0.8593, 0.7464], ["O", 0.7265, 0.8617, 0.7141], ["O", 0.5209, 0.3644, 0.6516], ["O", 0.2223, 0.2482, 0.8838], ["O", 0.9973, 0.7515, 0.9473], ["O", 0.4991, 0.2686, 0.9443], ["O", 0.6129, 0.1015, 0.6146], ["O", 0.638, 0.1162, 0.9794], ["O", 0.387, 0.9916, 0.5899], ["Y", 0.2014, 0.9182, 0.56], ["Sc", 0.3409, 0.1505, 0.8442], ["O", 0.8283, 0.0626, 0.7627], ["Sc", 0.8855, 0.9025, 0.5274], ["Sc", 0.1592, 0.4196, 0.7136], ["Sc", 0.5964, 0.1978, 0.8892], ["O", 0.2578, 0.7544, 0.592], ["O", 0.3901, 0.8748, 0.4617], ["Y", 0.5966, 0.9651, 0.5599], ["Y", 0.4102, 0.8206, 0.6333], ["Sc", 0.1012, 0.717, 0.6887], ["O", 0.6233, 0.639, 0.4588], ["Sc", 0.6615, 0.7053, 0.688], ["O", 0.1378, 0.6113, 0.9823], ["O", 0.5189, 0.9877, 0.7846], ["O", 0.3839, 0.8729, 0.9826]]}, "structure_after_r2scan": {"lattice_angstrom": [[10.88, 0.0, 0.0], [0.0, 10.88, 0.0], [0.0, 0.0, 30.96]], "sites_fractional": [["Si", 0.0203, 0.0381, 0.4402], ["Si", 0.2405, 0.2271, 0.4362], ["Si", 0.9909, 0.464, 0.4409], ["Si", 0.2638, 0.7722, 0.4561], ["Si", 0.4776, 0.9784, 0.4466], ["Si", 0.7736, 0.277, 0.4311], ["Si", 0.5229, 0.5292, 0.4373], ["Si", 0.7313, 0.7299, 0.44], ["Si", 0.1314, 0.3724, 0.3933], ["Si", 0.3804, 0.1153, 0.3961], ["Si", 0.1259, 0.8732, 0.4028], ["Si", 0.3696, 0.6377, 0.398], ["Si", 0.6266, 0.3859, 0.3931], ["Si", 0.8796, 0.1293, 0.392], ["Si", 0.6232, 0.8765, 0.3991], ["Si", 0.8794, 0.6186, 0.3999], ["Si", 0.0037, 0.2521, 0.349], ["Si", 0.246, 0.9943, 0.3529], ["Si", 0.0021, 0.7512, 0.3549], ["Si", 0.2557, 0.5054, 0.352], ["Si", 0.5008, 0.2493, 0.3524], ["Si", 0.7483, 0.9987, 0.3525], ["Si", 0.5, 0.7524, 0.3522], ["Si", 0.7562, 0.5058, 0.3505], ["Si", 0.125, 0.125, 0.3075], ["Si", 0.375, 0.375, 0.3075], ["Si", 0.125, 0.625, 0.3075], ["Si", 0.375, 0.875, 0.3075], ["Si", 0.625, 0.125, 0.3075], ["Si", 0.875, 0.375, 0.3075], ["Si", 0.625, 0.625, 0.3075], ["Si", 0.875, 0.875, 0.3075], ["Si", 0.0, 0.0, 0.2636], ["Si", 0.25, 0.25, 0.2636], ["Si", 0.0, 0.5, 0.2636], ["Si", 0.25, 0.75, 0.2636], ["Si", 0.5, 0.0, 0.2636], ["Si", 0.75, 0.25, 0.2636], ["Si", 0.5, 0.5, 0.2636], ["Si", 0.75, 0.75, 0.2636], ["Si", 0.125, 0.375, 0.2196], ["Si", 0.375, 0.125, 0.2196], ["Si", 0.125, 0.875, 0.2196], ["Si", 0.375, 0.625, 0.2196], ["Si", 0.625, 0.375, 0.2196], ["Si", 0.875, 0.125, 0.2196], ["Si", 0.625, 0.875, 0.2196], ["Si", 0.875, 0.625, 0.2196], ["Si", 0.0, 0.25, 0.1757], ["Si", 0.25, 0.0, 0.1757], ["Si", 0.0, 0.75, 0.1757], ["Si", 0.25, 0.5, 0.1757], ["Si", 0.5, 0.25, 0.1757], ["Si", 0.75, 0.0, 0.1757], ["Si", 0.5, 0.75, 0.1757], ["Si", 0.75, 0.5, 0.1757], ["Si", 0.125, 0.125, 0.1318], ["Si", 0.375, 0.375, 0.1318], ["Si", 0.125, 0.625, 0.1318], ["Si", 0.375, 0.875, 0.1318], ["Si", 0.625, 0.125, 0.1318], ["Si", 0.875, 0.375, 0.1318], ["Si", 0.625, 0.625, 0.1318], ["Si", 0.875, 0.875, 0.1318], ["Si", 0.999, 0.0004, 0.0852], ["Si", 0.2488, 0.2496, 0.0857], ["Si", 0.9957, 0.502, 0.0887], ["Si", 0.2486, 0.7508, 0.0882], ["Si", 0.4965, 0.0063, 0.0885], ["Si", 0.7492, 0.2475, 0.0878], ["Si", 0.4998, 0.4983, 0.0865], ["Si", 0.7499, 0.7512, 0.0868], ["Si", 0.1136, 0.3738, 0.0449], ["Si", 0.3756, 0.1252, 0.0393], ["Si", 0.1225, 0.8684, 0.0407], ["Si", 0.3729, 0.6268, 0.0443], ["Si", 0.6194, 0.3635, 0.0422], ["Si", 0.8706, 0.1265, 0.0411], ["Si", 0.6236, 0.884, 0.0464], ["Si", 0.8727, 0.623, 0.0416], ["Si", 0.9724, 0.2738, 0.9973], ["Si", 0.2713, 0.9724, 0.9992], ["Si", 0.0254, 0.7146, 0.9965], ["Si", 0.2289, 0.5115, 0.0049], ["Si", 0.5262, 0.2192, 0.9926], ["Si", 0.7319, 0.0118, 0.9978], ["Si", 0.4824, 0.7771, 0.005], ["Si", 0.7597, 0.4753, 0.0019], ["O", 0.2275, 0.994, 0.8629], ["Sc", 0.6477, 0.6857, 0.5924], ["Sc", 0.8947, 0.8297, 0.6224], ["O", 0.1642, 0.8254, 0.493], ["Sc", 0.1588, 0.5746, 0.5955], ["Sc", 0.8176, 0.4612, 0.9104], ["O", 0.7786, 0.648, 0.6389], ["O", 0.308, 0.6462, 0.4878], ["O", 0.5015, 0.6296, 0.645], ["Sc", 0.0906, 0.6299, 0.8988], ["Y", 0.3535, 0.3883, 0.9062], ["O", 0.504, 0.7615, 0.5568], ["O", 0.7911, 0.9427, 0.9567], ["O", 0.5156, 0.047, 0.4932], ["O", 0.4716, 0.0342, 0.8793], ["O", 0.2443, 0.5027, 0.6489], ["O", 0.4494, 0.5326, 0.8044], ["O", 0.7936, 0.7961, 0.4807], ["O", 0.2884, 0.4356, 0.9666], ["Sc", 0.8746, 0.0384, 0.8291], ["Sc", 0.3559, 0.3756, 0.6107], ["O", 0.6374, 0.1477, 0.7008], ["Sc", 0.9011, 0.5073, 0.6417], ["Sc", 0.6227, 0.371, 0.5979], ["O", 0.2292, 0.011, 0.9501], ["O", 0.7188, 0.2731, 0.5559], ["O", 0.0337, 0.4289, 0.6056], ["O", 0.4581, 0.2765, 0.852], ["Y", 0.0966, 0.363, 0.8368], ["O", 0.2948, 0.4871, 0.5566], ["Sc", 0.356, 0.6477, 0.8493], ["O", 0.7672, 0.518, 0.8059], ["O", 0.2739, 0.7852, 0.7982], ["O", 0.0588, 0.2617, 0.6868], ["Sc", 0.5863, 0.9061, 0.8393], ["O", 0.8109, 0.3274, 0.7423], ["Sc", 0.6563, 0.3334, 0.7001], ["O", 0.0279, 0.21, 0.9548], ["O", 0.0416, 0.4022, 0.767], ["O", 0.9771, 0.0024, 0.8849], ["Sc", 0.6009, 0.5952, 0.7776], ["O", 0.7686, 0.8096, 0.5706], ["O", 0.7675, 0.3547, 0.6433], ["Y", 0.7422, 0.3178, 0.8155], ["Sc", 0.8486, 0.1891, 0.5184], ["O", 0.2581, 0.2241, 0.6209], ["O", 0.9934, 0.7407, 0.859], ["Sc", 0.649, 0.9811, 0.669], ["O", 0.4571, 0.5497, 0.8933], ["O", 0.4728, 0.4635, 0.4832], ["O", 0.6982, 0.5362, 0.7196], ["O", 0.0734, 0.4939, 0.4839], ["O", 0.6815, 0.1181, 0.8316], ["O", 0.6008, 0.8346, 0.6327], ["O", 0.4972, 0.6846, 0.7298], ["Sc", 0.348, 0.8999, 0.9046], ["Sc", 0.4446, 0.6053, 0.5326], ["O", 0.6959, 0.5206, 0.9572], ["Sc", 0.3845, 0.5679, 0.6904], ["O", 0.4811, 0.7885, 0.8755], ["O", 0.001, 0.5375, 0.6974], ["O", 0.7742, 0.8874, 0.8546], ["O", 0.8188, 0.9977, 0.6414], ["Sc", 0.7851, 0.1427, 0.6046], ["Sc", 0.628, 0.1035, 0.764], ["O", 0.8864, 0.3576, 0.4564], ["O", 0.259, 0.2514, 0.797], ["O", 0.9838, 0.8431, 0.6885], ["Sc", 0.8806, 0.8608, 0.9094], ["Y", 0.5211, 0.259, 0.5039], ["O", 0.6414, 0.7456, 0.8075], ["O", 0.4679, 0.2831, 0.5706], ["O", 0.9517, 0.1868, 0.5792], ["Sc", 0.875, 0.5164, 0.7503], ["O", 0.3173, 0.4373, 0.7314], ["Sc", 0.1298, 0.8559, 0.8333], ["O", 0.3073, 0.2867, 0.4794], ["Sc", 0.4138, 0.1052, 0.6284], ["Sc", 0.5939, 0.6472, 0.9134], ["O", 0.8932, 0.6993, 0.7664], ["Sc", 0.1109, 0.1037, 0.9125], ["Sc", 0.4047, 0.3632, 0.7853], ["O", 0.5734, 0.2971, 0.7667], ["O", 0.7175, 0.3279, 0.8847], ["Y", 0.957, 0.2028, 0.7474], ["O", 0.2316, 0.756, 0.8872], ["O", 0.0051, 0.8896, 0.5745], ["O", 0.7065, 0.2173, 0.4735], ["O", 0.9332, 0.2229, 0.8196], ["O", 0.9474, 0.0357, 0.4872], ["O", 0.8706, 0.3825, 0.9794], ["O", 0.5624, 0.7377, 0.9645], ["Sc", 0.8176, 0.7003, 0.8299], ["O", 0.0031, 0.941, 0.7927], ["O", 0.019, 0.6683, 0.6258], ["Sc", 0.2509, 0.4666, 0.4916], ["O", 0.2217, 0.5135, 0.8622], ["O", 0.1333, 0.1333, 0.4534], ["O", 0.9852, 0.4745, 0.8848], ["O", 0.2768, 0.7326, 0.6908], ["O", 0.4247, 0.9726, 0.6761], ["O", 0.7682, 0.0409, 0.5455], ["Sc", 0.0728, 0.2563, 0.6206], ["Sc", 0.8817, 0.8712, 0.7418], ["O", 0.5884, 0.5256, 0.5661], ["O", 0.7669, 0.6366, 0.8885], ["Y", 0.3862, 0.8461, 0.7444], ["O", 0.7118, 0.8516, 0.7121], ["O", 0.5021, 0.3663, 0.6535], ["O", 0.2076, 0.2398, 0.8824], ["O", 0.9853, 0.7464, 0.9467], ["O", 0.4873, 0.2622, 0.9436], ["O", 0.5955, 0.0883, 0.6124], ["O", 0.6315, 0.1147, 0.9785], ["O", 0.3726, 0.9767, 0.5858], ["Y", 0.1939, 0.8974, 0.5533], ["Sc", 0.3255, 0.1422, 0.8434], ["O", 0.8138, 0.0523, 0.7612], ["Sc", 0.877, 0.8942, 0.5255], ["Sc", 0.1423, 0.4101, 0.7122], ["Sc", 0.5814, 0.189, 0.889], ["O", 0.2458, 0.7372, 0.5893], ["O", 0.3826, 0.87, 0.4621], ["Y", 0.5839, 0.9509, 0.5569], ["Y", 0.3963, 0.8074, 0.6306], ["Sc", 0.0903, 0.7032, 0.6836], ["O", 0.6218, 0.632, 0.4571], ["Sc", 0.6471, 0.6944, 0.6859], ["O", 0.1305, 0.6102, 0.9813], ["O", 0.5054, 0.9757, 0.7823], ["O", 0.3771, 0.8706, 0.9816]]}, "definitions": "The barrier for holes is the channel's valence edge less the insulator's, and that for electrons is the insulator's conduction edge less the channel's. By our own rule, the glass's valence edge passes over one filled level for every 20 anions, which in oxides usually puts it 0.2 to 0.7 eV under the highest, and with nitrogen can put it further. Its conduction edge passes over up to as many empty levels that are spread over fewer than ten atoms.", "run_times": ["r²SCAN and HSE06 on the channel's crystal in our DFT code (8 atoms): 26 s on 16 vCPUs (Intel Xeon).", "melt, quench and vibrations of the glass with PET-MAD, 6 runs (100 atoms): 1,062 to 2,041 s each on 4 vCPUs (AMD EPYC, Intel Xeon).", "r²SCAN relaxation of the glass in our DFT code, 6 runs (100 atoms): 71 to 405 s each on 16 vCPUs (AMD EPYC, Intel Xeon).", "levels of the glass in our DFT code, once with HSE06 and twice with dielectric-dependent PBE0, 6 runs (100 atoms): 217 to 459 s each on 16 vCPUs (AMD EPYC, Intel Xeon).", "melt and quench of the insulator on the channel with PET-MAD, 10 runs (219 atoms): 789 to 1,139 s each on 16 vCPUs (AMD EPYC).", "r²SCAN relaxation of the stack in our DFT code, 10 runs (219 atoms): 99 to 180 s each on 16 vCPUs (AMD EPYC, Intel Xeon)."]}